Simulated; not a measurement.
{"material": "amorphous B₀.₈Ti₀.₂O₁.₁₆N₀.₂₉ on GaN", "family": "amorphous insulators on GaN and silicon carbide", "design": {"channel": "GaN", "host": "B", "guest": "Ti", "share": 0.2, "nitrogen": 0.2}, "what": "band alignment of amorphous B₀.₈Ti₀.₂O₁.₁₆N₀.₂₉ on GaN(0001)", "method": "The line-up is the mean of 10 stacks in r²SCAN, and the insulator's edges are the median of 6 vibrating cells in dielectric-dependent PBE0. All were quenched with the learned potential PET-MAD. The channel's edges are HSE06's, with spin–orbit coupling. The code is our DFT code, but for the channel's lattice and spin–orbit shift and the permittivity, which are VASP's. The interfaces are abrupt, with no interlayer. A stack has a gap if r²SCAN gives it over 0.3 eV at its one k-point. The others are averaged in, and the barriers are unsound if they are the majority. The optical permittivity is from r²SCAN in VASP.", "check_against_measurements": {"summary": "Barriers for holes were compared with 18 photoemission values from three groups, mostly of simple oxides on GaN. A change of insulator within one group's values was 0.63 eV off, against 1.03 eV for predicting no change, but among the metal oxides alone it was hardly better than predicting no change. Barriers for electrons failed the same check (1.6 eV off, no better than no change), and oxynitrides, the interface's own dipole and the other properties are unchecked.", "properties": {"barrier for holes": {"bar": "missed, with an error in a change of 0.63 eV, where 0.5 was allowed and predicting no change gives 1.03", "least_change_taken_as_resolved": "0.65 eV"}}, "failed": {"barrier for electrons": "an error in a change of 1.63 eV, against a bar of 0.50 and 1.60 for predicting no change"}}, "known_limit": "Against 12 measured cases on GaN and SiC, ten of this method's conduction edges were within about 0.8 eV, as often high as low. MgO's was about 3 eV too low, and that of an oxide of Al and Ti 1.5 eV too high. So a change in the barrier for electrons between insulators was no better than predicting none.", "caveats": ["By our own rule, a cell is partly crystallised if its cations' strongest Bragg peak is over half a perfect crystal's. Glassy ones have 0.15 to 0.4 of it, and some lie between.", "The hybrid's gaps of these glasses can miss those of real films by about 2 eV either way. Silica's is 9.9 eV against a measured 8.9 (Afanas'ev and Stesmans, 2000), and MgO's barriers on GaN are 2.3 eV for holes and 0.1 for electrons, against a measured 1.2 and 2.8 (Supardan and colleagues, 2019)."], "percent_of_stacks_with_a_gap": 80.0, "channel_gap_ev": 3.154, "values": {"electron_barrier_ev": 2.255, "hole_barrier_ev": 0.512, "insulator_gap_ev": 5.921, "density_g_cm3": 2.036, "optical_permittivity": 2.751}, "standard_errors_of_sampling": {"electron_barrier_ev": 0.188, "hole_barrier_ev": 0.194, "insulator_gap_ev": 0.107, "density_g_cm3": 0.062, "optical_permittivity": 0.086}, "partly_crystallised_but_counted_with_the_rest": {"stacks": "0 of 10", "cells_of_the_glass": "0 of 6"}, "definitions": "The barrier for holes is the channel's valence edge less the insulator's, and that for electrons is the insulator's conduction edge less the channel's. By our own rule, the glass's valence edge passes over one filled level for every 20 anions, which in oxides usually puts it 0.2 to 0.7 eV under the highest, and with nitrogen can put it further. Its conduction edge passes over up to as many empty levels that are spread over fewer than ten atoms.", "run_times": ["r²SCAN and HSE06 on the channel's crystal in our DFT code (4 atoms): 11 s on 16 vCPUs (Intel Xeon).", "melt, quench and vibrations of the glass with PET-MAD, 6 runs (135 atoms): 2,912 to 3,465 s each on 4 vCPUs (AMD EPYC).", "r²SCAN relaxation of the glass in our DFT code, 6 runs (135 atoms): 243 to 1,146 s each on 16 vCPUs (AMD EPYC, Intel Xeon).", "levels of the glass in our DFT code, once with HSE06 and twice with dielectric-dependent PBE0, 6 runs (135 atoms): 278 to 754 s each on 16 vCPUs (AMD EPYC, Intel Xeon).", "melt and quench of the insulator on the channel with PET-MAD, 10 runs (311 atoms): 881 to 1,618 s each on 16 vCPUs (AMD EPYC, Intel Xeon).", "r²SCAN relaxation of the stack in our DFT code, 10 runs (401 atoms): 342 to 1,033 s each on 16 vCPUs (AMD EPYC, Intel Xeon)."]}